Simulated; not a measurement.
{"formula": "Mg3BN3", "space_group": "P6_3/mmc", "property": "band gap under pressure", "method": {"name": "r²SCAN, from cells of slightly less and more volume with the shape and atoms relaxed, at 0 K", "program": "dft", "known_error": "In our tests of r²SCAN on nine mostly stiff crystals without moments, the gap's dE/d ln V was on average 1.0 eV from the measured one and its dE/dP 7 meV per GPa, though a soft crystal's error per GPa can be many times that."}, "notes": ["The remaining notes are on the crystal's structure and ground state.", "The gap in r²SCAN is typically 20 to 30% too narrow, by our tests."], "caution": "The crystal's structure or ground state is in some doubt; see the notes after the results.", "values": {"gap_slope_with_pressure_meV_per_GPa": 12.3, "gap_slope_with_log_volume_eV": -1.33, "least_direct_gap_slope_with_log_volume_eV": -1.33, "hydrostatic_bulk_modulus_GPa": 108}, "structure": {"cell": {"a": 3.535, "c": 16.005}, "sites": [["Mg", "2b", 0, 0, 0.25], ["Mg", "4f", "1/3", "2/3", 0.1227], ["B", "2a", 0, 0, 0], ["N", "2c", "1/3", "2/3", 0.25], ["N", "4e", 0, 0, 0.0837]], "relaxed_in": "r²SCAN", "starting_structure": "a measured one from the Crystallography Open Database"}, "ground_state": {"method": "r²SCAN", "program": "dft", "energy_above_hull_meV_per_atom": 16, "band_gap_eV": 1.83, "magnetic_order": "none"}, "notes_on_the_results": {"notes": ["With 2% less and more volume (steps of 0.02 in ln V), and the shape and atoms relaxed, the pressure changes by +2.25 and −2.07 GPa, which is a bulk modulus of 108 GPa. Each 1% of volume changes a by 0.36% and c by 0.27%.", "The r²SCAN gap changes by +27 meV when squeezed and by −26 meV when stretched, so dE/d ln V is −1.33 eV and dE/dP is 12.3 meV per GPa.", "The gap stays direct, so the least direct gap has nearly the same slope.", "The remaining notes are on the crystal's structure and ground state.", "Only estimates put some other structures of this formula higher, so one may still be lower. They rest partly on a stored DFT result in the DFT code's r²SCAN+rVV10, shifted by a fit to the scale of the DFT code's r²SCAN, and partly on a structure that a learned potential relaxed, and DFT didn't."]}, "run_times": {"this_property": ["r²SCAN relaxation in a fixed cell, 5 runs (14 atoms, 363 k-points): from 3 s (1 step) to 10 s (3 steps) on 16 vCPUs, summing to 30 s.", "r²SCAN single point with band energies, 3 runs (14 atoms, 98 k-points, bands at 24 k-points): 4 s each on 4 vCPUs (AMD EPYC), summing to 12 s.", "Together these used 8.8 vCPU-minutes."]}}